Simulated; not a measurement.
{"formula": "Ba12Rh5Ag", "space_group": "C2/m", "property": "orbital make-up of the electronic states", "method": {"name": "r²SCAN+rVV10, with Löwdin's projections of the states", "program": "our DFT code", "known_error": "In our tests on 61 crystals, our DFT code and VASP agreed within 0.05 eV on a centre and 1 point on a share nine times in ten, but another choice of orbitals often changes a share by 10 to 60% of itself, and typically moves a centre by 0.1 eV, or by 0.3 for an early metal's d and 0.7 for a metal's p."}, "notes": ["Our DFT code projects the states on free atoms' orbitals, made orthogonal by Löwdin's method, and our own script averages over energy, so counts and shares are approximate.", "A shell's centre is the mean energy of the middle 80% of its filled states, over all its element's atoms, and its marks are the means around their 10% and 90% points. Its count includes its share of the bonds, so a formally empty shell has one too.", "Energies are from the Fermi level, and states are counted down to −12 eV, or −17 for Ba 5p. A shell may have gaps between its marks, so its centre is a mean and needn't be a level. Weight in a distant band can pull a mark far out, and the centre too.", "Densities of states are of both spins, and are converged to about 5%, except beside narrow peaks and in dips. Those at the Fermi level are averaged over about 0.1 eV, so beside a steep edge they take in its tail.", "The rest of the states lies in shells that aren't named, such as most elements' outer s, or in no orbital, as between the atoms. Most metals' empty p shells aren't projected on, so their neighbours' counts and shares take in part of that weight.", "The empty d shell of Ba is projected on for the shares, and not for the counts.", "The d shell of Ba is wide enough to take in part of the neighbours' states, so its weight at the Fermi level can be too high.", "These states are calculated without spin–orbit coupling, which would split Ba 5p."], "values": {"filled_shells": {"Ba 5p": {"electrons_per_atom": 6.0, "centre_eV": -13.78, "lower_mark_eV": -14.1, "upper_mark_eV": -13.4}, "Rh 4d": {"electrons_per_atom": 9.1, "centre_eV": -1.53, "lower_mark_eV": -2.0, "upper_mark_eV": -1.1}, "Ag 4d": {"electrons_per_atom": 9.9, "centre_eV": -5.11, "lower_mark_eV": -5.2, "upper_mark_eV": -5.1}}, "states_at_the_fermi_level_per_eV_per_atom": 0.72, "mean_states_per_eV_per_atom_in_ranges_from_the_fermi_level": {"−1.5 to 0 eV": 1.39, "−0.3 to 0 eV": 0.64, "0 to 0.3 eV": 0.56, "0 to 1.5 eV": 0.87}, "shares_at_the_fermi_level_percent": {"Ba 5d": 63, "Rh 4d": 6, "the rest": 31}, "states_at_the_fermi_level_per_eV_per_atom_of_its_element": {"Ba 5d": 0.68, "Rh 4d": 0.15, "Ag 4d": 0.011}}, "structure": {"cell": {"a": 7.828, "b": 13.542, "c": 14.707, "beta": 100.41}, "sites": [["Ba", "4i", 0.1013, 0, 0.3827], ["Ba", "4i", 0.2983, 0, 0.8904], ["Ba", "8j", 0.14, 0.3203, 0.3828], ["Ba", "8j", 0.2047, 0.1656, 0.1088], ["Rh", "2a", 0, 0, 0], ["Rh", "4g", 0, 0.3346, 0], ["Rh", "4h", 0, 0.1665, 0.5], ["Ag", "2d", 0, 0.5, 0.5]], "relaxed_in": "r²SCAN+rVV10", "starting_structure": "a calculated one from the Alexandria database"}, "ground_state": {"method": "r²SCAN+rVV10", "program": "our DFT code", "energy_above_hull_meV_per_atom": 40, "magnetic_order": "none"}, "notes_on_the_results": {"notes": ["Within 1.5 eV of the Fermi level the density of states, per eV and atom and averaged over about 0.1 eV, is highest (3.81) at the lower end of that range. Within 1.5 eV of the Fermi level it is lowest (0.34) at +0.35 eV."]}, "run_times": {"this_property": ["Our DFT code, r²SCAN+rVV10 single point with density of states, 2 runs (18 atoms, 108 k-points, 500-point k-mesh for the density of states): 3.6 to 4.5 min each on 16 vCPUs (Intel Xeon).", "Of these, the runs added for the analysis of the shells (methods run: r²SCAN+rVV10) used 57 vCPU-minutes.", "Of these, the runs added for the analysis of the Fermi level (methods run: r²SCAN+rVV10) used 71 vCPU-minutes.", "A calculation may also rest on runs that weren't added for it."]}}